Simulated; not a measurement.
{"reaction": "Ru(CO)4(OH2) → Ru(CO)4 + H2O", "what": "Loss of OH2 from aquatetracarbonylruthenium as a neutral molecule, in the gas", "ligands": {"CO": "carbonyl", "OH2": "aqua"}, "about": "Each species is calculated as one uncharged molecule in vacuum, in its lowest form found, whatever its form in a real solid, liquid or vapour. Molecules are chosen to fill series, and some have never been made.", "series": ["Loss of L from Ru(CO)4L as a neutral molecule, in the gas"], "method": {"program": "The DFT code, in Gaussian basis sets, with all electrons and scalar relativity (X2C).", "structures": "Shapes, conformers and spins were searched with the learned potential OrbMol-v2. The lowest few of each spin were then relaxed in PBE0-D3(BJ), which also gave the harmonic vibrations. That used x2c-TZVPPall on C and H, and the energies' basis on other atoms.", "energies": "Single points on those structures, each with a search for lower electronic states, in x2c-TZVPPall (quadruple zeta from K on) with added diffuse functions, and with no counterpoise correction. Open shells are unrestricted, and so is a singlet where that lowers it. Each species has the spin that is lowest in ωB97M-V, which is the main method. ωB97M(2) is a double hybrid. Its second-order term can fail badly for a partly filled d shell, above all in the first row.", "CCSD(T)": "On restricted Hartree–Fock orbitals, in x2c-TZVPPall, plus MP2's change on going to x2c-QZVPPall with added diffuse functions. Hf to Hg instead have cc-pwCVTZ-PP and cc-pwCVQZ-PP, with core potentials. The valence is correlated, with any shells just under it, and the rest is frozen. It isn't extrapolated to a complete basis.", "thermal_terms": "An ideal gas at 1 bar, of rigid rotors with PBE0-D3(BJ)'s unscaled harmonic vibrations. The entropy of modes under about 100 cm⁻¹ is damped by Grimme's formula. Only one conformer counts, so entropies and free energies of floppy molecules are rough. All the methods share these terms, and the spin–orbit shift.", "charges_and_bond_orders": "Intrinsic charges and spin populations come from the DFT code's own form of intrinsic atomic orbitals, and bond orders are Wiberg–Mayer indices in similar orbitals.", "spin_orbit_coupling": "Its shift is that of self-consistent two-component PBE0, in a triple-zeta basis with spin–orbit core potentials on heavy atoms. A light degenerate radical has its first-order lowering instead, and a free F, Cl or Br atom has its hydride's shift plus that lowering (an atom's from the DFT code's built-in PBE atom)."}, "check_against_measurements": "On 25 measured binding enthalpies of neutral ligands (mostly CO on transition metals, and amines and ethers on group 13), ωB97M-V is off by a mean of 13 kJ/mol (12%), and misses the marks that were set beforehand. Its changes between like molecules are 52% off, and 23 of the 27 clear ones have the right sign. The other methods' mean errors are PBE0-D3(BJ) 14% (a miss), r²SCAN-D4 17% (a miss), ωB97M(2) 27% (a miss), CCSD(T) 9.9% on 18. CCSD(T)'s leaves out 2 cases with a free Cu atom or opposed spins, withheld by a rule made after this check showed that such values can be far off.", "check_of_the_search": "Of 139 random reactions that were searched again, with 2.5 times the effort and other random starts, 0 of 263 species and 2 of 32 saddles came out over 4 kJ/mol lower. The largest fall in a barrier was 41 kJ/mol (13%). The reaction enthalpies moved by a mean of 0.1 kJ/mol (0.04%). That leaves out 1 whose repeat hadn't ended.", "products_less_reactants": {"enthalpy_at_298_K_kJ_per_mol": {"ωB97M-V": 31.9, "PBE0-D3(BJ)": 27.3, "r²SCAN-D4": 36.3, "ωB97M(2)": 34.2, "CCSD(T)": 25.3}, "agreement": "The 5 values agree on its sign. They span 11 kJ/mol, or 35% of ωB97M-V's.", "its_parts_kJ_per_mol": {"ωB97M-V electronic energy": 38.9, "spin–orbit shift": 0.1, "PBE0-D3(BJ) zero-point energy": -9.6, "heating to 298 K": 2.4}, "PBE0-D3(BJ)_entropy_at_298_K_J_per_mol_K": 133, "ωB97M-V_Gibbs_energy_at_1_bar_kJ_per_mol": {"298 K": -8, "500 K": -35, "700 K": -62}, "D3(BJ)_dispersion's_part_of_PBE0's_value_kJ_per_mol": 8.2}, "the_broken_bond_in_PBE0-D3(BJ)": {"ligand": "OH2", "distances_Å": {"Ru–O": 2.241}, "bond_order": 0.21, "relaxed_force_constant_N_per_m": 97, "ligand's_intrinsic_charge_e": 0.15, "ligand's_Bader_charge_e": 0.08, "electronic_energy_to_part_the_unrelaxed_fragments_kJ_per_mol": 102, "their_relaxation_afterwards_kJ_per_mol": {"the rest": -67, "the ligand": 0}}, "ceilings_on_the_rate": {"method": "A rough ceiling, as no path was searched: the equilibrium constant, times the rate at which the two products would rejoin if every collision of hard spheres 5 Å across did so, and at most kT/h. A barrier to rejoining, a change of spin or the need to line up makes the real rate lower, perhaps by powers of ten. It's the forward rate alone, in the high-pressure limit, so a small molecule at a reactor's pressure can be far slower, and a surface far faster. The rates aren't checked against measurements, and an error of 10 kJ/mol changes one 8-fold at 300 °C. The methods share their entropies, whose error can be tenfold too, and isn't in the spread.", "200 °C": {"log10_of_the_rate_per_s": {"ωB97M-V": 13.0, "PBE0-D3(BJ)": 13.0, "r²SCAN-D4": 13.0, "ωB97M(2)": 13.0, "CCSD(T)": 13.0}, "spread_across_methods_in_powers_of_ten": 0.0, "at the cap that kT/h sets": ["ωB97M-V", "PBE0-D3(BJ)", "ωB97M(2)", "CCSD(T)"]}, "300 °C": "In every method it's at the cap that kT/h sets, 10^13.1 per s, so the energies don't limit it.", "400 °C": "In every method it's at the cap that kT/h sets, 10^13.1 per s, so the energies don't limit it."}, "species": [{"species": "Ru(CO)4(OH2)", "name": "aquatetracarbonylruthenium", "formula": "C4H2O5Ru", "spin": "singlet", "spins_tried": ["singlet", "triplet"], "starts_relaxed": {"by the learned potential": 30, "by DFT, until clearly higher": 6}, "in_PBE0-D3(BJ)": {"bonds_to_the_centre": [{"ligand": "CO", "count": 3, "distances_Å": {"Ru–C": 1.946}, "bond_order": 0.8, "relaxed_force_constant_N_per_m": 206, "ligand's_intrinsic_charge_e": -0.2}, {"ligand": "CO", "count": 1, "distances_Å": {"Ru–C": 1.844}, "bond_order": 1.14, "relaxed_force_constant_N_per_m": 376, "ligand's_intrinsic_charge_e": -0.04}, {"ligand": "OH2", "count": 1, "distances_Å": {"Ru–O": 2.241}, "bond_order": 0.21, "relaxed_force_constant_N_per_m": 97, "ligand's_intrinsic_charge_e": 0.15}], "angles_degrees": {"C–Ru–C": [89, 90, 116, 122], "C–Ru–O": [90, 180]}, "centre's_charge_e": {"intrinsic": 0.52, "Bader": 0.74}, "dipole_moment_D": 4.53, "highest_filled_level_eV": -6.38, "orbital_gap_eV": 4.05, "zero_point_energy_kJ_per_mol": 152.5, "entropy_at_298_K_J_per_mol_K": 464, "strongest_harmonic_infrared_bands_[cm⁻¹,km/mol]": [[502, 154], [2058, 1438], [2071, 1353], [2084, 600], [2164, 229]], "atoms_Å": "Ru 0.000 0.000 0.000; C 0.487 -1.644 -0.921; O 0.821 -2.616 -1.415; C -1.237 -0.183 1.491; O -1.911 -0.304 2.404; C 1.427 -0.211 1.149; O 2.311 -0.338 1.859; C 0.715 1.721 -0.538; O 1.182 2.727 -0.818; O -1.730 0.274 -1.399; H -2.213 1.075 -1.181; H -1.419 0.381 -2.301"}}, {"species": "Ru(CO)4", "name": "tetracarbonylruthenium", "formula": "C4O4Ru", "spin": "singlet", "spins_tried": ["singlet", "triplet"], "starts_relaxed": {"by the learned potential": 22, "by DFT, until clearly higher": 2}, "in_PBE0-D3(BJ)": {"bonds_to_the_centre": [{"ligand": "CO", "count": 2, "distances_Å": {"Ru–C": 1.939}, "bond_order": 0.83, "relaxed_force_constant_N_per_m": 220, "ligand's_intrinsic_charge_e": -0.02}, {"ligand": "CO", "count": 2, "distances_Å": {"Ru–C": 1.909}, "bond_order": 0.94, "relaxed_force_constant_N_per_m": 242, "ligand's_intrinsic_charge_e": -0.09}], "angles_degrees": {"C–Ru–C": [92, 141, 168]}, "centre's_charge_e": {"intrinsic": 0.21, "Bader": 0.61}, "dipole_moment_D": 0.98, "highest_filled_level_eV": -6.85, "orbital_gap_eV": 3.72, "zero_point_energy_kJ_per_mol": 86.2, "entropy_at_298_K_J_per_mol_K": 409, "strongest_harmonic_infrared_bands_[cm⁻¹,km/mol]": [[395, 57], [592, 73], [613, 57], [2081, 1860], [2114, 2172]], "atoms_Å": "Ru 0.000 0.000 0.000; C -1.089 0.712 1.438; O -1.777 1.059 2.270; C 1.419 -0.431 1.202; O 2.346 -0.505 1.862; C -0.561 1.379 -1.195; O -0.722 2.298 -1.850; C 0.827 -1.002 -1.440; O 1.247 -1.646 -2.273"}}, {"species": "H2O", "name": "water", "formula": "H2O", "smiles": "O", "spin": "singlet"}], "run_times": ["search over shapes, conformers and spins, with the learned potential OrbMol-v2, 3 runs (3 to 12 atoms): 13 to 87 s each on 4 vCPUs (AMD EPYC).", "PBE0-D3(BJ) relaxations and vibrations, in the DFT code (12 atoms): 616 s on 8 vCPUs (AMD EPYC).", "single points in four functionals, with PBE0's charges and bond orders, in the DFT code (12 atoms): 101 s on 8 vCPUs (AMD EPYC).", "PBE0-D3(BJ) relaxations and vibrations, in the DFT code, 2 runs (3 to 9 atoms): 7 to 430 s each on 4 vCPUs (AMD EPYC).", "single points in four functionals, with PBE0's charges and bond orders, in the DFT code, 3 runs (3 to 9 atoms): 13 to 379 s each on 4 vCPUs (AMD EPYC, Intel Xeon).", "PBE0-D3(BJ) relaxation along soft imaginary modes, and vibrations, in the DFT code (9 atoms): 1,158 s on 4 vCPUs (Intel Xeon).", "PBE0 single points without and with spin–orbit coupling, in the DFT code, 3 runs (3 to 12 atoms): 3 to 28 s each on 4 vCPUs (AMD EPYC, Intel Xeon).", "CCSD(T) in a triple-zeta basis, and MP2 in a quadruple-zeta one, in the DFT code, 2 runs (9 to 12 atoms): 117 to 388 s each on 16 vCPUs (AMD EPYC).", "CCSD(T) in a triple-zeta basis, and MP2 in a quadruple-zeta one, in the DFT code (3 atoms): 3 s on 4 vCPUs (AMD EPYC).", "PBE0-D3(BJ) single points of the two unrelaxed fragments, in the DFT code (9 atoms): 27 s on 4 vCPUs (AMD EPYC)."]}